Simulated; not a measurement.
{"formula": "KMnO2", "space_group": "P2_1/m", "property": "magnetic ground state among collinear orders", "method": {"name": "r²SCAN+U (U = 1.7 eV on Mn)", "program": "dft", "known_error": "On oxides and halides with a U in our tests, it told rightly whether a magnet has a net moment or is an antiferromagnet in 158 of 184, missed measured ordered moments by 0.3 μB on average, and gave an order to 10 of 11 that really have none. Its competing phases and elements may have used any of our builds. Put on one zero, their energies agreed within 0.13 meV per atom in nine of ten, but about one magnetic run in fifty ended in another state."}, "notes": ["The moments are spins alone, and a site's is that within a sphere whose radius is about 0.4 of its atom's shortest bond.", "A label such as Mn1 counts that element's sites, in the structure's order.", "In our tests on oxides, the gap in r²SCAN with a U missed measured ones by 0.5 eV on average, and was about as often too wide as too narrow."], "caution": "Some of these results are doubtful; see the notes after them.", "values": {"magnetic_order": "ferrimagnetic", "kind_of_order_is_decided_in_this_method": true, "net_moment_μB_per_formula_unit": 0.0, "site_moments_μB": {"Mn1": 3.27, "Mn2": 3.24, "Mn3": -3.24, "Mn4": [3.28, -3.28], "O1": 0.05, "O2": 0.06, "O5": -0.06, "O6": [0.06, -0.06], "O7": [0.01, -0.01]}, "list_of_orders": [{"order": "the ground state's order (spins opposed in all of the Mn1–Mn3 pairs at 2.83 Å, all of the Mn4–Mn4 pairs at 2.84 Å, none of the Mn1–Mn2 pairs at 4.91 Å and none at 6.19 Å)", "energy_meV_per_magnetic_atom": -49}, {"order": "spins opposed in all of the Mn1–Mn3 pairs at 2.83 Å, all of the Mn4–Mn4 pairs at 2.84 Å, all of the Mn1–Mn2 pairs at 4.91 Å and all at 6.19 Å", "energy_meV_per_magnetic_atom": -49}, {"order": "spins opposed in all of the Mn1–Mn3 pairs at 2.83 Å, none of the Mn4–Mn4 pairs at 2.84 Å, all of the Mn1–Mn2 pairs at 4.91 Å and none at 6.19 Å", "energy_meV_per_magnetic_atom": -44}, {"order": "parallel spins", "energy_meV_per_magnetic_atom": 0}]}, "structure": {"cell": {"a": 6.239, "b": 11.32, "c": 10.107, "beta": 94.68}, "sites": [["K", "2e", 0.0767, 0.25, 0.178], ["K", "2e", 0.8325, 0.25, 0.5758], ["K", "4f", 0.0636, 0.6054, 0.1166], ["K", "4f", 0.1874, 0.0361, 0.4137], ["Mn", "2e", 0.3588, 0.25, 0.7201], ["Mn", "2e", 0.6214, 0.25, 0.272], ["Mn", "4f", 0.3637, 0.001, 0.7303], ["Mn", "4f", 0.4857, 0.1251, 0.0108], ["O", "2e", 0.2955, 0.25, 0.9452], ["O", "2e", 0.687, 0.25, 0.0547], ["O", "4f", 0.1646, 0.1213, 0.6691], ["O", "4f", 0.1921, 0.6276, 0.6587], ["O", "4f", 0.3078, 0.5018, 0.9424], ["O", "4f", 0.4235, 0.1222, 0.2289], ["O", "4f", 0.4318, 0.6263, 0.2666]], "relaxed_in": "r²SCAN+U (U = 1.7 eV on Mn)", "starting_structure": "a calculated one from the Materials Project"}, "ground_state": {"method": "r²SCAN+U", "program": "dft", "energy_above_hull_meV_per_atom": 0}, "notes_on_the_results": {"notes": ["By their coarse meshes of k-points, the list's energies can be several meV off.", "Its opposed Mn moments are equal, as in an antiferromagnet, and it counts as ferrimagnetic only because no symmetry relates their sites. Spins are opposed in all of the Mn1–Mn3 pairs at 2.82 Å and in all of the Mn4–Mn4 pairs at 2.83 Å.", "This is the lowest state found from 49 collinear starts. The list's distances and energies, per Mn, are from rougher runs with fewer k-points, on the structure relaxed from parallel spins. With the two compared states relaxed and with the full k-points, this state lies 51 meV per Mn below parallel spins. The list leaves out further states, from −44 up.", "In its magnetic order, a distortion shifts atoms by up to 0.02 Å, which is averaged out in the structure that is given.", "The electrons with a U may settle in several states, and this is the lowest that a search found in this cell."]}}